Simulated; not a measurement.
{"formula": "Nb4MoMn5", "space_group": "P4/mmm", "property": "optical response and colour of a metal", "method": {"name": "r²SCAN", "program": "dft", "known_error": "In our tests on 21 metals, its reflectance near 633 nm missed the measured one by 4 percentage points in the median, but by 19 to 28 in copper, TiN and AuAl₂, and in an earlier test by 38 in VN."}, "notes": ["The spectrum is that of independent particles, without local fields or spin–orbit coupling. The free electrons' damping isn't calculated, but taken as 0.1 eV. The transitions between bands are smeared by 0.1 eV, and their lifetimes, which would smooth peaks and dips, are left out.", "A reflectance is a flat surface's at normal incidence, and the colour is that of its mirror reflection in daylight. They and ε are means over polarisations. The film is free-standing and has that mean ε, and the sunlight is AM1.5G. The sphere is far smaller than the wavelength, and a value for a range is a mean over photon energy.", "These are the figures of the magnetic order that is given, and can change much with that order. The plasma energy and colour can be far off if the moments are false.", "The lowest plasmon is taken as the first energy at which ε₁ rises through zero with an ε₂ under 2, or under 5 if that zero is sharp. The strongest peak of energy loss can lie far higher. Over 8 eV ε₁ often grazes zero, so the plasmon can be many eV wide, and another zero could have counted. Its energy hasn't been tested against measurement.", "The remaining notes are on the crystal's structure and ground state.", "r²SCAN can give a metal moments that are too large, or that the real one lacks, and can choose the wrong order."], "structure": {"cell": {"a": 3.048, "c": 15.62}, "sites": [["Nb", "2g", 0, 0, 0.2069], ["Nb", "2g", 0, 0, 0.4021], ["Mo", "1a", 0, 0, 0], ["Mn", "1d", 0.5, 0.5, 0.5], ["Mn", "2h", 0.5, 0.5, 0.097], ["Mn", "2h", 0.5, 0.5, 0.3042]], "relaxed_in": "r²SCAN", "starting_structure": "a calculated one from the Alexandria database"}, "values": {"unscreened_plasma_energy_of_free_electrons_eV": 4.13, "least_unscreened_plasma_energy_over_polarisations_eV": 3.08, "polarisation_of_plasmon_and_onset": "across c", "lowest_plasmon_eV": 11.09, "interband_onset_eV": null, "reflectance_percent": {"450 nm": 60, "550 nm": 59, "633 nm": 59, "650 nm": 59}, "permittivity_at_633_nm": {"ε1": 8.1, "ε2": 34}, "interband_ε2": {"0.5 eV": 57, "0.75 eV": 37, "1 eV": 33, "1.25 eV": 35, "1.5 eV": 38, "2 eV": 33, "3 eV": 25, "5 eV": 16}, "colour_CIELAB": {"L*": 81, "a*": 0, "b*": 0, "C*": 0}, "sunlight_absorbed_by_an_opaque_piece_percent": 39, "daylight_through_a_10_nm_film_percent": 12, "width_of_hyperbolic_range_eV": 0.0, "absorption_of_a_small_sphere_in_water_um2_per_um3": {"400 to 700 nm": 8.4, "700 to 1350 nm": 3.4}, "mean_interband_ε2_from_800_to_2500_nm": 37}, "ground_state": {"method": "r²SCAN", "program": "dft", "energy_above_hull_meV_per_atom": 139, "magnetic_order": "ferrimagnetic"}, "notes_on_the_results": {"notes": ["The free electrons' plasma energy is 4.13 eV (4.6 across c and 3.1 along c). The plasmon is given for light polarised across c, where the crystal conducts best. That polarisation's ε₁ first rises through zero at 0.87 eV, but with an ε₂ of 33 that is too damped to count as a plasmon. The lowest zero that is sharp, or has little loss, is the plasmon at 11.09 eV.", "For light polarised across c, the ε₂ of the transitions between bands is already over 1 at 0.3 eV, the lowest energy that is looked at, so no onset is given. A clear window, in which it stays under 1 just above the plasmon, is looked for only where the plasmon lies under 5 eV.", "The absorption of a small sphere of it in water has no strong, clear peak between 0.5 and 5 eV, but rises to 30 μm² per μm³ by 5 eV. The sphere's plasmon needs ε₁ near −3.5 and a small ε₂.", "From 0.70 eV to 0.87 eV, ε₁ is negative for one polarisation and positive for another, and that is the widest of several such stretches. But to count as hyperbolic it has to be larger in size than ε₂ in both, and no such range is 0.05 eV wide. Within that stretch it comes nearest at 0.81 eV, where ε is −5.9 + 34i across c and 8.2 + 48i along c."]}, "run_times": {"this_property": ["r²SCAN single point with independent-particle optics (10 atoms, 576 k-points, 288-point k-mesh for the optics, 169 bands, k·p interpolation between the k-points, spin-polarised): 3.7 min on 4 vCPUs (AMD EPYC)."]}}